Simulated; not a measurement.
{"formula": "ErPt", "space_group": "Pnma", "property": "electric field gradients and quadrupole couplings", "method": {"name": "r²SCAN", "program": "our DFT code", "known_error": "These runs use's own PAW data, which differ from the ground state's."}, "notes": ["The gradients are for atoms at rest. Vzz is the tensor's principal value of largest size.", "Spin–orbit coupling is left out, which can move the gradients at and beside Pt. In our tests it moved some heavy elements' by next to nothing, and Bi's in Bi₂Se₃ by over half.", "We haven't compared a gradient at Pt with measurement, so the known error doesn't cover it.", "In our tests on five metals of lanthanides with 4f in the core, each relaxed in both codes, our DFT code's and VASP's gradients at atoms other than the lanthanide and Pt differed by up to a quarter, and small ones and their asymmetries by more.", "The remaining notes are on the crystal's structure and ground state.", "Er is calculated as trivalent, with its 4f electrons held in the core, so their moment and levels are left out. Its PAW file is pslibrary's, regenerated with an added f projector that was set by agreement with VASP.", "The ground state's values with spin–orbit coupling are our DFT code's without it, plus the changes that VASP finds in r²SCAN, since our DFT code can't add it with our PAW files that hold 4f electrons in the core."], "caution": "Some of these results are doubtful; see the notes after them.", "structure": {"cell": {"a": 6.927, "b": 4.46, "c": 5.488}, "sites": [["Er", "4c", 0.1828, 0.25, 0.142], ["Pt", "4c", 0.0437, 0.25, 0.6567]], "relaxed_in": "r²SCAN", "starting_structure": "a calculated one from the Materials Project"}, "values": {"sites": {"Er": {"Vzz_1e21_V_per_m2": null}, "Pt": {"Vzz_1e21_V_per_m2": -17.4, "asymmetry": 0.85, "Vzz_axis": "along b"}}}, "ground_state": {"method": "r²SCAN", "program": "our DFT code", "energy_above_hull_meV_per_atom": null, "magnetic_order_without_4f_moments": "none"}, "notes_on_the_results": {"notes": ["In 10²¹ V/m², Vzz comes out as +8.83 (asymmetry 0.87) at Er. That isn't given as a value, since the 4f electrons are frozen as a round shell, which leaves out their own gradient.", "By Löwdin's projections in our DFT code, Pt's d orbitals hold 9.05 electrons, and dxy + dx²−y² − (dxz + dyz)/2 − dz² is +0.03, with z along the axis of Vzz. These counts move charge from anions to cations, so they compare only between sites with like neighbours, and to about 0.03 electron. A positive imbalance makes Vzz more positive, but uneven p orbitals, which aren't counted, often outweigh it.", "The gradient at Pt is what is left of large parts that cancel.", "Where the asymmetry is near 1, Vzz's sign and axis say little.", "The remaining notes are on the crystal's structure and ground state.", "We don't give the energy above the hull, which is in doubt."]}, "run_times": {"this_property": ["Our DFT code, r²SCAN single point with electric field gradients (8 atoms, 2,288 k-points): 69 s on 4 vCPUs (Intel Xeon).", "Our DFT code, r²SCAN single point with electric field gradients on a coarser k-mesh as a check (8 atoms, 1,120 k-points): 39 s on 4 vCPUs (Intel Xeon).", "Our DFT code, r²SCAN single point (8 atoms, 540 k-points): 32 s on 4 vCPUs (AMD EPYC).", "Together these used 9.3 vCPU-minutes."]}}